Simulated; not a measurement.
{"formula": "PtP2O6", "space_group": "Pmna", "property": "point defect", "of": {"defect": "Pt vacancy"}, "method": {"name": "r²SCAN supercell at one k-point, searched from several starting structures in PBEsol, corrected for its size, and set against HSE06's band edges", "program": "VASP 6.6.1, with our DFT code for the band edges and the permittivity, and pydefect 0.10.1 for the correction", "known_error": "This sort of defect wasn't checked systematically, but donors' levels deeper than 0.1 eV were 0.4 eV from measured ones on average, and anion vacancies' 0.6 eV, and localised holes were up to 0.8 eV too deep; formation energies were 0.5 eV off for Schottky and Frenkel pairs, nearly all in halides, and a like calculation of neutral oxygen vacancies was 0.8 eV off."}, "notes": ["Charges from +2 to −2 were calculated, in a supercell of 90 atoms whose images lie 9.7 Å apart. There, at one mean-value k-point, away from Γ, VASP relaxed ten defect structures with PBEsol, and then, with r²SCAN, the best at each charge that the defect held. A relaxation stops, often at its first step in the second functional, once it is predicted to gain under 4 meV more in the first or 8 meV in the second, and that gain is counted. One that runs out of steps may have up to 50 meV left. The size correction (after Kumagai and Oba) uses a static permittivity of 4.2 to 5.4 by axis.", "At a charge of 0 or above, the vacancy's holes can bond the anions around it in many ways. So further starting structures brought those anions together, or moved one towards the empty site. The most promising new structures, if any, were also relaxed in r²SCAN, and count where it finds them clearly lower. A still lower one isn't ruled out.", "The remaining notes are on the crystal's structure and ground state.", "In our tests on compounds of Rh, Ir, Pd, Pt or Au with oxygen or a halogen, the gap in r²SCAN was typically 30 to 50% narrower than HSE06's, which may itself be too wide.", "With spin–orbit coupling a gap in r²SCAN is usually too narrow, so it needn't be nearer the real one than the gap without."], "caution": "Some of these results are doubtful; see the notes after them.", "structure": {"cell": {"a": 12.47, "b": 4.584, "c": 4.286}, "sites": [["Pt", "2a", 0, 0, 0], ["P", "4f", 0.1723, 0.5, 0], ["O", "4g", 0.25, 0.3531, 0.25], ["O", "8i", 0.114, 0.264, 0.8277]], "relaxed_in": "r²SCAN", "starting_structure": "a guess, made by putting other elements into another crystal's structure, and relaxing or resizing it with learned potentials"}, "values": {"host_band_gap_eV": 4.39, "stable_charges": [0, -1, -2], "further_charges_may_be_stable": true, "transition_levels": [{"charges": "0/-1", "above_valence_band_eV": null, "below_conduction_band_eV": null}, {"charges": "-1/-2", "above_valence_band_eV": 1.92, "below_conduction_band_eV": 2.47, "kind": "hole localised at the defect"}], "formation_energy_with_fermi_level_at_valence_band_top_eV": {"0": null, "-1": 3.11, "-2": 5.03}, "formation_energy_with_fermi_level_in_mid_gap_eV": 0.64, "growth_for_these_energies": {"favours_the_defect": "most", "chemical_potentials_from_elements_at_0_K_eV": {"Pt": -0.23}, "in_equilibrium_with": ["solid P₂O₅ from the Materials Project", "solid PtP₂O₇ from the Materials Project"]}, "opposite_growth": {"chemical_potentials_from_elements_at_0_K_eV": {"Pt": 0.0}, "in_equilibrium_with": ["elemental Pt"], "adds_to_formation_energy_eV": 0.23}, "unpaired_electrons": {"-1": 1, "-2": 0}, "capture_of_a_carrier": {"charge_before": -1, "captures": "electron", "zero_phonon_line_eV": 2.47, "relaxation_energy_eV": 0.7, "mean_phonon_energy_meV": 117, "huang_rhys_factor": 6.0, "classical_barrier_to_nonradiative_capture_eV": 1.13, "emission_peak_if_radiative_eV": 1.78, "emission_width_at_300_K_eV": 0.68}}, "ground_state": {"method": "r²SCAN", "program": "our DFT code", "energy_above_hull_meV_per_atom": 0, "magnetic_order": "none"}, "notes_on_the_results": {"notes": ["Aligned by the mean electrostatic potential, HSE06's valence-band top lies 0.82 eV below r²SCAN's, and its conduction-band bottom 0.76 eV above r²SCAN's, whose gap is 2.81 eV with the supercell's settings. These values leave out spin–orbit coupling, which narrows the ground state's gap by 0.22 eV. Unless it is said below, a deep level stays put while those edges move, so its depth changes by that edge's shift.", "The level (0/−1) isn't given: a further hole may well be held like the one before it, but this method can't show how deeply. At the level (−1/−2) the hole is localised on a single Pt (one with 4 O neighbours). Its energy is taken from the orbital that it empties, in the distorted cell with that orbital filled, since r²SCAN would spread it out, and moves with the valence-band top from r²SCAN to HSE06. It isn't known whether the defect can turn positive.", "At a charge of −2, its 4 nearest O (at first 2.01 Å away) move about 0.1 Å outwards. At a charge of −1 the defect has the localised hole. 71% of its orbital is on one Pt, with 16% in all on two O nearby. The Pt's 4 bonds to O, of 2.00 to 2.03 Å, shorten by 0.06 Å.", "At a charge of −1 the defect can capture an electron from the conduction-band bottom, which frees 2.47 eV. The atoms then move, by 1.4 amu^½ Å in mass-weighted distance, and give 0.70 eV to phonons, so the emission peaks at 1.78 eV. Of that relaxation, 0.24 eV is the correction for the cell's size, mostly for the ions' polarisation beyond it. The motion and its forces are only those within the cell. By the forces that set off that motion, the phonons' mean energy is 117 meV, and so the Huang–Rhys factor is 6.0. That makes the band 0.67 eV wide at half its height in the cold, and 0.68 eV at 300 K. The two states' parabolas cross 1.1 eV up, which is the classical barrier to capture without light. Any error in HSE06's gap passes into these energies. Stiff modes rule the phonons' mean energy, so the Huang–Rhys factor is a lower bound. The electron is taken from its band's edge, though by this method it first traps itself in this crystal, by 1.07 eV, which would lower the zero-phonon line by as much. In our tests in GaN, this method's emission peaks were 0.15 to 0.9 eV too low.", "By this method a hole also traps itself in the perfect crystal, by 0.35 eV, so no more than the rest of its depth binds it to the defect.", "These numbers aren't settled, and are only for information. With the Fermi level at the valence-band top, the formation energy came out at 2.86 eV or less at a charge of 0. A bound isn't a run's energy, but that of the next charge with a weakly bound carrier added.", "O₂ is taken as no richer than at 1000 K and 1 bar, and all else is at 0 K. With the Fermi level less than 1.88 eV below the conduction-band bottom its energy is below zero, so it would form until it had pushed the Fermi level back.", "The size correction reaches 1.9 eV, so the energy at a charge of −2 is less sure. In such a compound of Pt, HSE06's gap may be too wide as well as too narrow, and the levels' depths err with it. The edges' error also passes into the formation energies of charged states, and of those with a shallow or localised carrier."]}, "run_times": {"this_property": ["Our DFT code, r²SCAN single point (18 atoms, 40 k-points): 14 s on 4 vCPUs (Intel Xeon).", "Our DFT code, HSE06 single point with band energies (18 atoms, 36 k-points, bands at 6 k-points): 83 s on 16 vCPUs (AMD EPYC).", "Our DFT code, r²SCAN single point with band energies (18 atoms, 96 k-points, bands at 4 k-points): 17 s on 4 vCPUs (Intel Xeon).", "Our DFT code, r²SCAN DFPT Γ-point phonons, permittivity and Born charges with their ground state (18 atoms, 40 k-points, further k-points of its own for the field's response): 38 s on 16 vCPUs (AMD EPYC).", "pydefect, finite-size charge corrections, 10 runs: 2 to 8 s each on 4 vCPUs, summing to 41 s.", "Its runs, timed or not, include those on the perfect crystal, and any on an element, but not those behind its hull of competing phases."]}}